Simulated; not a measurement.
{"formula": "PtAuZn6", "space_group": "R-3m", "property": "Mössbauer parameters", "of": {"nucleus": "197Au"}, "method": {"name": "r²SCAN", "program": "dft", "known_error": "Those of linear gold(I) were 11 to 38% too small, and those of square-planar gold(III) up to 1.9 mm/s off, most of all where the measured one is near zero."}, "notes": ["Spin–orbit coupling is left out, which can move the gradients at and beside Pt and Au. In our tests it moved some heavy elements' by next to nothing, and Bi's in Bi₂Se₃ by over half.", "The line was fitted to shifts from −1.47 to +2.45 mm/s, so one outside that range may be further off."], "values": {"sites": {"Au": {"isomer_shift_mm_per_s": null, "quadrupole_splitting_mm_per_s": 0.09, "Vzz_1e21_V_per_m2": 0.82, "asymmetry": 0, "Vzz_axis": "along c (towards a neighbouring Zn)"}}}, "structure": {"cell": {"a": 4.334, "c": 21.331}, "sites": [["Pt", "3a", 0, 0, 0], ["Au", "3b", 0, 0, 0.5], ["Zn", "6c", 0, 0, 0.1232], ["Zn", "6c", 0, 0, 0.2522], ["Zn", "6c", 0, 0, 0.3738]], "relaxed_in": "r²SCAN", "starting_structure": "a calculated one from the Alexandria database"}, "ground_state": {"method": "r²SCAN", "program": "dft", "energy_above_hull_meV_per_atom": 84, "magnetic_order": "none"}, "notes_on_the_results": {"notes": ["The parameters are for atoms at rest. Velocities are for the γ ray of 77.3 keV. The splitting has the sign of eQVzz, for the ground level's tabulated quadrupole moment Q of +547 mb (Stone, IAEA, INDC(NDS)-0833, 2021).", "At Au the isomer shift comes out as +3.18 mm/s.", "At Au, a coarser mesh of k-points changes the quadrupole splitting by 0.02 mm/s.", "By Löwdin's projections in the DFT code, Au's d orbitals hold 9.76 electrons, and dxy + dx²−y² − (dxz + dyz)/2 − dz² is 0.00, with z along the axis of Vzz. These counts move charge from anions to cations, so they compare only between sites with like neighbours, and to about 0.03 electron. A positive imbalance makes Vzz more positive, but uneven p orbitals, which aren't counted, often outweigh it.", "The isomer shift is against a source in Pt, from the density at the nucleus by a straight line that is fitted to the measured shifts of 12 sites. It misses those by nearly a fifth of their range, so the shift isn't given as a value."]}, "run_times": {"this_property": ["r²SCAN single point with electric field gradients (8 atoms, 4,000 k-points): 51 s on 4 vCPUs (Intel Xeon).", "r²SCAN single point with electric field gradients on a coarser k-mesh as a check (8 atoms, 1,728 k-points): 22 s on 4 vCPUs (Intel Xeon).", "r²SCAN single point (8 atoms, 864 k-points): 28 s on 4 vCPUs (Intel Xeon).", "Together these used 6.7 vCPU-minutes."]}}